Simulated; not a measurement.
{"formula": "Sc5Pd6Cu", "space_group": "Immm", "property": "optical response and colour of a metal", "method": {"name": "r²SCAN", "program": "dft", "known_error": "In our tests on 21 metals, its reflectance near 633 nm missed the measured one by 4 percentage points in the median, but by 19 to 28 in copper, TiN and AuAl₂, and in an earlier test by 38 in VN."}, "notes": ["The spectrum is that of independent particles, without local fields or spin–orbit coupling. The free electrons' damping isn't calculated, but taken as 0.1 eV. The transitions between bands are smeared by 0.1 eV, and their lifetimes, which would smooth peaks and dips, are left out.", "A reflectance is a flat surface's at normal incidence, and the colour is that of its mirror reflection in daylight. They and ε are means over polarisations. The film is free-standing and has that mean ε, and the sunlight is AM1.5G. The sphere is far smaller than the wavelength, and a value for a range is a mean over photon energy.", "The lowest plasmon is taken as the first energy at which ε₁ rises through zero with an ε₂ under 2, or under 5 if that zero is sharp. The strongest peak of energy loss can lie far higher. Over 8 eV ε₁ often grazes zero, so the plasmon can be many eV wide, and another zero could have counted. Its energy hasn't been tested against measurement."], "values": {"unscreened_plasma_energy_of_free_electrons_eV": 4.9, "least_unscreened_plasma_energy_over_polarisations_eV": 4.81, "polarisation_of_plasmon_and_onset": "none, as they are those of the mean ε", "lowest_plasmon_eV": 10.6, "interband_onset_eV": null, "reflectance_percent": {"450 nm": 34, "550 nm": 38, "633 nm": 48, "650 nm": 53}, "permittivity_at_633_nm": {"ε1": -3.1, "ε2": 6.4}, "interband_ε2": {"0.5 eV": 99, "0.75 eV": 48, "1 eV": 21, "1.25 eV": 12, "1.5 eV": 7.9, "2 eV": 6.3, "3 eV": 7.6, "5 eV": 14}, "plasmonic_quality_−ε1/ε2_at_633_nm": 0.48, "colour_CIELAB": {"L*": 69, "a*": 4, "b*": 6, "C*": 8}, "sunlight_absorbed_by_an_opaque_piece_percent": 37, "daylight_through_a_10_nm_film_percent": 49, "width_of_hyperbolic_range_eV": 0.0, "absorption_of_a_small_sphere_in_water_um2_per_um3": {"400 to 700 nm": 27, "700 to 1350 nm": 6.1}, "mean_interband_ε2_from_800_to_2500_nm": 32}, "structure": {"cell": {"a": 4.565, "b": 6.598, "c": 13.581}, "sites": [["Sc", "2a", 0, 0, 0], ["Sc", "4i", 0, 0, 0.3491], ["Sc", "4j", 0.5, 0, 0.1726], ["Pd", "4h", 0, 0.2684, 0.5], ["Pd", "8l", 0, 0.2465, 0.1673], ["Cu", "2d", 0.5, 0, 0.5]], "relaxed_in": "r²SCAN", "starting_structure": "a calculated one from the Alexandria database"}, "ground_state": {"method": "r²SCAN", "program": "dft", "energy_above_hull_meV_per_atom": 45, "magnetic_order": "none"}, "notes_on_the_results": {"notes": ["The free electrons' plasma energy is 4.90 eV (4.9 along a, 5.0 along b and 4.8 along c). The mean ε₁ first rises through zero at 2.27 eV, but with an ε₂ of 7.8 that is too damped to count as a plasmon. The lowest zero that is sharp, or has little loss, is the plasmon at 10.60 eV.", "Up to 8 eV, the mean ε₂ of the transitions between bands has a local peak of 15 at 4.9 eV. It is already over 1 at 0.3 eV, the lowest energy that is looked at, so no onset is given. A clear window, in which it stays under 1 just above the plasmon, is looked for only where the plasmon lies under 5 eV.", "At 633 nm, depending on the polarisation, it reflects 45% along a, 51% along b and 48% along c, a contrast of 6 points.", "Between 0.5 and 5 eV, a small sphere of it in water absorbs with its most prominent peak at 1.92 eV, where its cross-section for each volume is 33 μm² per μm³ and ε is −3.2 + 5.2i for the polarisation that absorbs most. The sphere's plasmon needs ε₁ near −3.5 and a small ε₂.", "From 2.11 eV to 2.44 eV, ε₁ is negative for one polarisation and positive for another. But to count as hyperbolic it has to be larger in size than ε₂ in both, and no such range is 0.05 eV wide. Within that stretch it comes nearest at 2.23 eV, where ε is 1.1 + 7.2i along a, −1.1 + 7.8i along b and −0.58 + 8.0i along c."]}, "run_times": {"this_property": ["r²SCAN single point with independent-particle optics (12 atoms, 320 k-points, 160-point k-mesh for the optics, 210 bands, k·p interpolation between the k-points): 3.6 min on 4 vCPUs (AMD EPYC)."]}}